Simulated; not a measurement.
{"formula": "SrRhSi2", "space_group": "R-3m", "property": "relaxed structure and formation energy", "method": {"name": "r²SCAN", "program": "dft", "known_error": "On alloys and other crystals with few anions or none in our tests, it missed measured formation enthalpies by 0.05 eV per atom and volumes by 1.5% on average. Its competing phases and elements may have used any of our builds. Put on one zero, their energies agreed within 0.13 meV per atom in nine of ten, but about one magnetic run in fifty ended in another state."}, "notes": ["A learned potential took the relaxation's first steps, and DFT finished it. No distortion of lower symmetry was looked for, except any that an order of spins or orbitals brings, so the crystal may be unstable against one.", "The hull is built from a list of measured and predicted phases of these elements, in the same method. Most of those were relaxed by a learned potential and then loosely by DFT, which in a few left the potential's cell as it was.", "In our tests the cohesive energies of 22 transition metals missed by 0.4 eV per atom on average, and a compound carries its elements' errors in proportion.", "The states at the Fermi level are averaged over about 0.1 eV.", "The formation energy is relative to fcc Sr (ferromagnetic in r²SCAN, unlike the real metal; the moments lower that metal by about 8 meV per Sr atom), fcc Rh and diamond Si."], "caution": "Some of these results are doubtful; see the notes after them.", "structure": {"cell": {"a": 4.075, "c": 16.776}, "sites": [["Sr", "3a", 0, 0, 0], ["Rh", "3b", 0, 0, 0.5], ["Si", "6c", 0, 0, 0.2045]], "relaxed_in": "r²SCAN", "before_relaxation": {"source": "a calculated one from the Alexandria database", "space_group": "R-3m", "cell": {"a": 4.099, "c": 16.735}, "sites": [["Sr", "3a", 0, 0, 0], ["Rh", "3b", 0, 0, 0.5], ["Si", "6c", 0, 0, 0.2059]]}}, "values": {"formation_energy_eV_per_atom": -0.698, "energy_above_hull_meV_per_atom": 75, "cohesive_energy_eV_per_atom": 4.84, "band_gap_eV": 0.0, "states_at_fermi_level_per_eV_per_atom": 0.61, "unenhanced_sommerfeld_coefficient_mJ_per_K2_per_mol_of_atoms": 1.43, "density_g_per_cm3": 5.09, "volume_Å3_per_atom": 20.1, "magnetic_order": "none", "dimensions_of_bonding": 3, "is_polar": false, "nearest_neighbours_Å": {"Rh–Si": 2.44, "Sr–Si": 3.19}, "neighbours": {"Sr": "8 Si (6 at 3.19 and 2 at 3.43 Å) and 6 Rh at 3.65 Å", "Rh": "6 Si at 2.44 Å and 6 Sr at 3.65 Å", "Si": "3 Rh at 2.44 Å, 3 Si at 2.67 Å and 4 Sr (3 at 3.19 and 1 at 3.43 Å)"}, "lowest_mixture_of_other_formulas": [{"formula": "SrRh2Si2", "space_group": "I4/mmm", "share_of_atoms": 0.625, "formation_energy_eV_per_atom": -0.983, "structure_is_by_analogy": true}, {"formula": "SrSi2", "space_group": "P4_132", "share_of_atoms": 0.375, "formation_energy_eV_per_atom": -0.424, "structure_is_from": "the Materials Project"}], "energy_above_that_mixture_meV_per_atom": 75}, "notes_on_the_results": {"notes": ["Another structure of this formula, one from Alexandria in space group P2_1/m, lies 57 meV per atom below the crystal. That structure has a formation energy of −0.755 eV per atom and 19.3 Å³ per atom, and is listed with 8 atoms in its primitive cell. On its own mesh of k-points, that structure's gap is zero in r²SCAN.", "No lower state came from starting with parallel or opposed spins."]}, "run_times": {"relaxation_and_ground_state": ["The learned potential PET-MAD, first guess at the structure, which DFT may not use (4 atoms): 11 s on 4 vCPUs (AMD EPYC).", "r²SCAN single point, 6 runs: from 7 s (4 atoms, 784 k-points, light settings) to 15 s (8 atoms, 392 k-points, spin-polarised, light settings) on 4 vCPUs (Intel Xeon), summing to 60 s.", "r²SCAN single point, 2 runs (8 atoms, spin-polarised, light settings): 11 s (392 k-points) and 15 s (250 k-points) on 16 vCPUs (Intel Xeon).", "r²SCAN relaxation (4 atoms, 500 k-points, 6 steps): 11 s on 4 vCPUs (Intel Xeon).", "r²SCAN relaxation (4 atoms, 2,560 k-points, 6 steps): 10 s on 16 vCPUs (Intel Xeon).", "r²SCAN single point with band energies (4 atoms, 675 k-points, bands at 264 k-points): 12 s on 4 vCPUs (Intel Xeon).", "Together these used 16 vCPU-minutes."]}}